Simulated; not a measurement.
{"formula": "C12H22B12Cl12N4", "space_group": "P-1", "property": "orbital make-up of the electronic states", "method": {"name": "r²SCAN+rVV10, with Löwdin's projections of the states", "program": "our DFT code", "known_error": "In our tests on 61 crystals, our DFT code and VASP agreed within 0.05 eV on a centre and 1 point on a share nine times in ten, but another choice of orbitals often changes a share by 10 to 60% of itself, and typically moves a centre by 0.1 eV, or by 0.3 for an early metal's d and 0.7 for a metal's p."}, "notes": ["Our DFT code projects the states on free atoms' orbitals, made orthogonal by Löwdin's method, and our own script averages over energy, so counts and shares are approximate.", "A shell's centre is the mean energy of the middle 80% of its filled states, over all its element's atoms, and its marks are the means around their 10% and 90% points. Its count includes its share of the bonds, so a formally empty shell has one too.", "Energies are from the valence-band top, and states are counted down to −12 eV. A shell may have gaps between its marks, so its centre is a mean and needn't be a level. Weight in a distant band can pull a mark far out, and the centre too.", "The shares of the highest filled and the lowest empty state are means over any states that are degenerate with them. Those within 0.3 eV can differ, since a flatter band nearby can outweigh that state.", "The remaining notes are on the crystal's structure and ground state.", "In a crystal of molecules, the gap in r²SCAN+rVV10 was typically 35 to 45% narrower than by G₀W₀ in our tests."], "caution": "Some of these results are doubtful; see the notes after them.", "structure": {"cell": {"a": 9.432, "b": 9.471, "c": 9.982, "alpha": 104.23, "beta": 107.63, "gamma": 103.06}, "sites": [["C", "2i", 0.05, 0.272, 0.3192], ["C", "2i", 0.0879, 0.011, 0.2731], ["C", "2i", 0.0489, 0.7453, 0.5877], ["C", "2i", 0.2135, 0.9601, 0.2866], ["C", "2i", 0.3016, 0.2136, 0.3679], ["C", "2i", 0.5047, 0.0867, 0.3672], ["H", "2i", 0.0246, 0.2788, 0.5284], ["H", "2i", 0.0357, 0.0515, 0.7684], ["H", "2i", 0.0228, 0.7543, 0.7979], ["H", "2i", 0.1317, 0.3885, 0.3593], ["H", "2i", 0.1141, 0.664, 0.5927], ["H", "2i", 0.1342, 0.861, 0.6317], ["H", "2i", 0.2204, 0.8453, 0.2567], ["H", "2i", 0.379, 0.3308, 0.4112], ["H", "2i", 0.4127, 0.8244, 0.5282], ["H", "2i", 0.5098, 0.9739, 0.3692], ["H", "2i", 0.4669, 0.8928, 0.7259], ["B", "2i", 0.3016, 0.4619, 0.9239], ["B", "2i", 0.3864, 0.3492, 0.0236], ["B", "2i", 0.41, 0.5439, 0.1206], ["B", "2i", 0.3979, 0.3399, 0.8478], ["B", "2i", 0.4352, 0.6545, 0.0031], ["B", "2i", 0.4288, 0.5274, 0.8351], ["N", "2i", 0.1457, 0.1693, 0.3236], ["N", "2i", 0.3456, 0.0884, 0.3465], ["Cl", "2i", 0.0937, 0.4227, 0.8453], ["Cl", "2i", 0.2661, 0.1863, 0.0434], ["Cl", "2i", 0.3181, 0.5895, 0.2519], ["Cl", "2i", 0.286, 0.171, 0.686], ["Cl", "2i", 0.3675, 0.8163, 0.0033], ["Cl", "2i", 0.3553, 0.5533, 0.6577]], "relaxed_in": "r²SCAN+rVV10", "starting_structure": "a measured one from the Crystallography Open Database"}, "values": {"filled_shells": {"C 2p": {"electrons_per_atom": 2.9, "centre_eV": -4.85, "lower_mark_eV": -8.9, "upper_mark_eV": -1.2}, "H 1s": {"electrons_per_atom": 0.7, "centre_eV": -5.35, "lower_mark_eV": -9.8, "upper_mark_eV": -2.6}, "B 2p": {"electrons_per_atom": 2.0, "centre_eV": -4.42, "lower_mark_eV": -9.2, "upper_mark_eV": -0.5}, "N 2p": {"electrons_per_atom": 3.1, "centre_eV": -5.84, "lower_mark_eV": -10.5, "upper_mark_eV": -1.5}, "Cl 3p": {"electrons_per_atom": 5.3, "centre_eV": -2.37, "lower_mark_eV": -5.0, "upper_mark_eV": -0.9}}, "shares_within_0.3_eV_of_the_valence_band_top_percent": {"Cl 3p": 53, "B 2p": 35, "C 2p": 7, "N 2p": 1, "the rest": 3}, "shares_within_0.3_eV_of_the_conduction_band_bottom_percent": {"Cl 3p": 34, "B 2p": 20, "H 1s": 1, "C 2p": 1, "the rest": 43}, "shares_of_the_highest_filled_state_percent": {"Cl 3p": 46, "B 2p": 28, "C 2p": 21, "N 2p": 2, "the rest": 2}, "shares_of_the_lowest_empty_state_percent": {"Cl 3p": 32, "B 2p": 20, "H 1s": 2, "C 2p": 1, "the rest": 44}}, "ground_state": {"method": "r²SCAN+rVV10", "program": "our DFT code", "energy_above_hull_meV_per_atom": 157, "magnetic_order": "none"}, "notes_on_the_results": {"notes": ["What a shell has below the lowest energy that is counted, as in the 2s bands of N, O and F, is left out, so its count can be short. That limit may run through a band here, so the marks and centres of N 2p may depend on it.", "The rest of the states lies in shells that aren't named, such as most elements' outer s, or in no orbital, as between the atoms. At the conduction-band bottom it is so large that the named shells are a poor description."]}, "run_times": {"this_property": ["Our DFT code, r²SCAN+rVV10 single point with density of states (62 atoms, 3×3×3 k-mesh, 7×7×7 k-mesh for the density of states): 3.8 min on 16 vCPUs (AMD EPYC)."]}}